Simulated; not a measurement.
{"formula": "CaBi2HfO6", "space_group": "R3", "property": "point defect", "of": {"defect": "Ca on Bi's site", "site": ["Bi", "3a", 0, 0, 0.2172]}, "method": {"name": "HSE06 supercell at one k-point, with the atoms held where r²SCAN left them after a search in PBEsol, and corrected for its size", "program": "VASP 6.6.1, with our DFT code for the band gap and the permittivities, and pydefect 0.10.1 for the correction"}, "notes": ["This Ca has no valence electron left to give once the defect's charge is −1, so at +1 the further holes are on the host's atoms. Only the nearest neighbours are listed, so longer bonds may be left out.", "In such a compound of Bi, HSE06's gap may be too wide as well as too narrow, and the levels' depths err with it.", "The remaining notes are on the crystal's structure and ground state.", "With spin–orbit coupling a gap in r²SCAN is usually too narrow, so it needn't be nearer the real one than the gap without."], "caution": "Some of these results are doubtful; see the notes after them.", "values": {"host_band_gap_eV": 4.29, "stable_charges": null, "transition_levels": [{"charges": "+1/-1", "above_valence_band_eV": null, "below_conduction_band_eV": null}]}, "structure": {"cell": {"a": 5.913, "c": 14.847}, "sites": [["Ca", "3a", 0, 0, 0], ["Bi", "3a", 0, 0, 0.2172], ["Bi", "3a", 0, 0, 0.7148], ["Hf", "3a", 0, 0, 0.5053], ["O", "9b", 0.0123, 0.4195, 0.78], ["O", "9b", 0.0284, 0.7519, 0.6079]], "relaxed_in": "r²SCAN", "starting_structure": "a calculated one from the Alexandria database"}, "ground_state": {"method": "r²SCAN", "program": "our DFT code", "energy_above_hull_meV_per_atom": 54, "magnetic_order": "none"}, "notes_on_the_results": {"notes": ["Charges from +1 to −1 were calculated, in a supercell of 60 atoms whose images lie 10.3 Å apart. There, at one mean-value k-point, away from Γ, VASP relaxed ten defect structures with PBEsol, and then, with r²SCAN, the best at each charge that the defect held. A relaxation stops, often at its first step in the second functional, once it is predicted to gain under 4 meV more in the first or 8 meV in the second, and that gain is counted. One that runs out of steps may have up to 50 meV left. The size correction (after Kumagai and Oba) uses a static permittivity of 24 to 36 by axis. Of two sites it is on the one that is lowest at a charge of −1, by 0.14 eV in PBEsol. Its other charges were started only there, and on another site its levels may differ.", "VASP then ran HSE06 on two of the defect's structures and on the perfect cell, with the atoms held. Those are the states that were stable in r²SCAN or might become so, and the hybrid hasn't tested any other charge. The valence-band top is the perfect cell's highest level, moved by r²SCAN's step from its k-point to the true top, and the gap of 4.3 eV is HSE06's by our DFT code. These values leave out spin–orbit coupling, which narrows the ground state's gap by 0.59 eV.", "The study in r²SCAN has these doubts. At a charge of +1, but for the move of the valence-band top to HSE06's, holes are bound hardly more deeply than in the perfect crystal, if at all, and may lie on the host. So that charge isn't counted. Whether a charge more positive than 0 is stable isn't known, since that turns on an energy that this method can't give. The hybrid ran only on its structures, so a level beside a charge of +1 isn't settled here either.", "As the Fermi level rises through the gap, the defect's charge seems to go from +1 to −1. (+1/−1) isn't settled: at a charge of 0, the search for a trapped hole found only one that has at most a quarter of its orbital on any one atom, and whose depth this method can't give. Such a carrier can still be a small polaron that one atom shares with its neighbours. By r²SCAN or r²SCAN+rVV10, with the self-interaction taken out, most that we examined had over two thirds of their orbital on seven atoms. Whatever that state's energy, the charges +1 and −1 cross 0.97 eV above the valence-band top and 3.31 eV below the conduction-band bottom, so the acceptor level is at least that deep. The charge of +1 may not be stable at all, since the state at a charge of 0 may lie lower.", "Counting from the valence-band top, the study from r²SCAN's energies, in the same gap, has (+1/−1) unsettled at 1.02 eV. Not all of that study's levels are settled.", "At a charge of −1, it has 6 O at 2.38 to 2.46 Å, where Bi had 6 O at 2.31 to 2.48 Å. At a charge of +1, it has 6 O at 2.35 to 2.52 Å, where Bi had 6 O at 2.31 to 2.48 Å.", "The remaining notes are on the crystal's structure and ground state.", "Without spin–orbit coupling, a wide gap in r²SCAN of an oxide of Bi is typically within about 10% of the measured edge of absorption."], "on_the_method": {"known_error": "This sort of defect wasn't checked systematically, but donors' levels deeper than 0.1 eV were 0.3 eV from measured ones on average, and anion vacancies' 0.5 eV."}}, "run_times": {"this_property": ["Our DFT code, r²SCAN single point (10 atoms, 4×4×4 k-mesh): 7 s on 4 vCPUs (AMD EPYC).", "Our DFT code, HSE06 single point with band energies (10 atoms, 50 k-points, bands at 2 k-points): 36 s on 16 vCPUs (AMD EPYC).", "Our DFT code, r²SCAN single point with band energies (10 atoms, 5×5×5 k-mesh, bands at 4 k-points): 10 s on 4 vCPUs (AMD EPYC).", "Our DFT code, r²SCAN DFPT Γ-point phonons, permittivity and Born charges with their ground state (10 atoms, 4×4×4 k-mesh, further k-points of its own for the field's response): 26 s on 16 vCPUs (AMD EPYC).", "pydefect, finite-size charge corrections, 18 runs: 2 to 3 s each on 4 vCPUs (AMD EPYC), summing to 46 s.", "Its runs, timed or not, include those on the perfect crystal, and the semilocal search for the defect's structures."]}}